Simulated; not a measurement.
{"formula": "WP3O9", "space_group": "Cc", "property": "band gap and magnetic moments under pressure", "method": {"name": "r²SCAN+U (U = 3 eV on W), from cells of slightly less and more volume with the shape and atoms relaxed, at 0 K", "program": "dft", "known_error": "In our tests of r²SCAN on nine mostly stiff crystals without moments, the gap's dE/d ln V was on average 1.0 eV from the measured one and its dE/dP 7 meV per GPa, though a soft crystal's error per GPa can be many times that, and those tests say nothing of a magnet's slopes."}, "notes": ["The slopes leave out spin–orbit coupling, which can change them.", "The remaining notes are on the crystal's structure and ground state.", "The gap in r²SCAN+U may be too narrow, but a U on Mo or W can also open a gap in a crystal that is really a metal.", "The magnetic orders were compared without spin–orbit coupling, which is strong on W, and can change which is lowest.", "r²SCAN+U can choose the wrong magnetic order, or give one to a crystal that really has none."], "caution": "Some of these results are doubtful; see the notes after them.", "values": {"gap_slope_with_pressure_meV_per_GPa": 3.4, "gap_slope_with_log_volume_eV": -0.17, "least_direct_gap_slope_with_log_volume_eV": 0.87, "log_moment_slope_with_log_volume": 0.0, "hydrostatic_bulk_modulus_GPa": 49.4}, "structure": {"cell": {"a": 13.586, "b": 6.64, "c": 9.646, "beta": 127.06}, "sites": [["W", "4a", 0, 0.2383, 0], ["P", "4a", 0.1435, 0.1034, 0.8269], ["P", "4a", 0.2435, 0.4339, 0.7337], ["P", "4a", 0.3557, 0.0871, 0.6724], ["O", "4a", 0.0376, 0.1195, 0.8344], ["O", "4a", 0.1278, 0.0353, 0.1939], ["O", "4a", 0.1551, 0.4217, 0.0962], ["O", "4a", 0.1728, 0.3214, 0.795], ["O", "4a", 0.2678, 0.0561, 0.0116], ["O", "4a", 0.2663, 0.2692, 0.6355], ["O", "4a", 0.361, 0.4888, 0.3925], ["O", "4a", 0.3913, 0.0194, 0.3322], ["O", "4a", 0.457, 0.1587, 0.6669]], "relaxed_in": "r²SCAN+U (U = 3 eV on W)", "starting_structure": "a calculated one from the Alexandria database"}, "ground_state": {"method": "r²SCAN+U", "program": "dft", "energy_above_hull_meV_per_atom": 0, "band_gap_eV": 3.71, "band_gap_with_spin_orbit_eV": 3.65, "magnetic_order": "ferromagnetic", "kind_of_order_is_decided_in_this_method": false}, "notes_on_the_results": {"notes": ["With 2% less and more volume (steps of 0.02 in ln V), and the shape and atoms relaxed, in the same magnetic order, the pressure changes by +0.99 and −0.98 GPa, which is a bulk modulus of 49.4 GPa. Each 1% of volume changes a by 0.33%, b by 0.10% and c by 0.45%, and the angles too.", "The r²SCAN+U gap changes by +6 meV when squeezed and by −1 meV when stretched, so dE/d ln V is −0.17 eV and dE/dP is 3.4 meV per GPa. The two sides differ, so that slope is rough.", "The least direct gap changes by −16 meV when squeezed and by +19 meV when stretched, so its dE/d ln V is 0.87 eV and its dE/dP is −17.6 meV per GPa.", "The integral of the spin density's size, which is 0.24 μB per atom, changes by 0.00% when squeezed and by 0.00% when stretched, so d ln m/d ln V is 0.00. The net moment doesn't change.", "A slope of under 1 eV in the volume is within the method's error, so even its sign is unsure.", "The remaining notes are on the crystal's structure and ground state.", "The magnetic order is undecided, since the lowest states are too close to rank with confidence.", "The gap depends on the order: in r²SCAN+U and on the same k-points, another state, with opposed spins and no net moment, has a gap that is 0.17 eV wider."]}, "run_times": {"this_property": ["r²SCAN+U relaxation in a fixed cell, 7 runs (26 atoms, 120 k-points, spin-polarised): from 49 s (3 steps) to 2.2 min (6 steps) on 16 vCPUs (AMD EPYC), summing to 11 min.", "r²SCAN+U single point with band energies, 3 runs (26 atoms, 120 k-points, bands at 48 k-points, spin-polarised): 44 to 50 s each on 16 vCPUs (AMD EPYC), summing to 2.4 min.", "Together these used 3.7 vCPU-hours."]}}